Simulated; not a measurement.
{"formula": "Ho2Ni12P7", "space_group": "P-6", "property": "relaxed structure and formation energy", "method": {"name": "r²SCAN", "program": "our DFT code", "known_error": "On compounds of trivalent lanthanides with 4f in the core in our tests, it missed measured volumes by 1.5% and five formation enthalpies by 0.1 eV per atom on average. Its competing phases and elements may have used any of our builds. Put on one zero, their energies agreed within 0.13 meV per atom in nine of ten, but about one magnetic run in fifty ended in another state."}, "notes": ["A learned potential took the relaxation's first steps, and DFT finished it. No distortion of lower symmetry was looked for, except any that an order of spins or orbitals brings, so the crystal may be unstable against one.", "The hull is built from a list of measured and predicted phases of these elements, in the same method. Most of those were relaxed by a learned potential and then loosely by DFT, which in a few left the potential's cell as it was.", "The states at the Fermi level are averaged over about 0.1 eV.", "A label such as Ho1 counts that element's sites, in the structure's order.", "Our list of phases has no other structure of this formula, so none was compared.", "Ho is calculated as trivalent, with its 4f electrons held in the core, so their moment and levels are left out. Its PAW file is pslibrary's, regenerated with an added f projector that was set by agreement with VASP.", "Holding 4f in the core leaves false steps in formation energy from one lanthanide to the next. The energy above the hull mostly cancels these steps. A frozen 4f shell overstates the lanthanides' contraction."], "values": {"formation_energy_eV_per_atom": -0.819, "energy_above_hull_meV_per_atom": 0, "band_gap_eV": 0.0, "states_at_fermi_level_per_eV_per_atom": 0.47, "unenhanced_sommerfeld_coefficient_mJ_per_K2_per_mol_of_atoms": 1.11, "density_g_per_cm3": 8.16, "volume_Å3_per_atom": 12.12, "magnetic_order_without_4f_moments": "none", "dimensions_of_bonding": 3, "is_polar": false, "nearest_neighbours_Å": {"Ni–P": 2.13, "Ho–P": 2.84}, "neighbours": {"Ho1": "6 P at 2.86 Å, 12 Ni (6 at 2.98, 3 at 3.05 and 3 at 3.19 Å) and 2 Ho at 3.66 Å [HoP₆ trigonal prism; 3 more P at 3.70 Å]", "Ho2": "6 P at 2.84 Å, 9 Ni (6 at 2.92 and 3 at 3.09 Å) and 2 Ho at 3.66 Å [HoP₆ trigonal prism; 3 more P at 3.69 Å]", "Ni1 and Ni3": "4 P at 2.22 to 2.32 Å, 5 Ni at 2.47 to 2.80 Å and 3 Ho at 2.92 to 3.19 Å [NiP₄ tetrahedron, angles 105 to 115°]", "Ni2": "4 P (1 at 2.13, 1 at 2.20 and 2 at 2.30 Å), 7 Ni at 2.47 to 2.68 Å and 1 Ho at 3.05 Å [NiP₄ tetrahedron, angles 98 to 114°]", "Ni4": "5 P (1 at 2.27, 2 at 2.48 and 2 at 2.54 Å) and 9 Ni at 2.62 to 2.90 Å", "P1": "9 Ni (3 at 2.13 and 6 at 2.48 Å)", "P2": "7 Ni (5 at 2.20 to 2.27 and 2 at 2.54 Å) and 2 Ho at 2.84 Å", "P3": "7 Ni at 2.24 to 2.32 Å and 2 Ho at 2.86 Å"}, "lowest_mixture_of_other_formulas": [{"formula": "Ho6Ni20P13", "space_group": "P-6", "share_of_atoms": 0.619, "formation_energy_eV_per_atom": -0.984, "structure_is_from": "the Materials Project"}, {"formula": "Ni2P", "space_group": "Fm-3m", "share_of_atoms": 0.381, "formation_energy_eV_per_atom": -0.524, "structure_is_from": "Alexandria"}], "energy_above_that_mixture_meV_per_atom": -10}, "structure": {"cell": {"a": 8.964, "c": 3.657}, "sites": [["Ho", "1a", 0, 0, 0], ["Ho", "1d", "1/3", "2/3", 0.5], ["Ni", "3j", 0.1002, 0.395, 0], ["Ni", "3j", 0.3924, 0.2108, 0], ["Ni", "3k", 0.0479, 0.7644, 0.5], ["Ni", "3k", 0.5457, 0.1185, 0.5], ["P", "1e", "2/3", "1/3", 0], ["P", "3j", 0.0743, 0.629, 0], ["P", "3k", 0.2622, 0.0387, 0.5]], "relaxed_in": "r²SCAN", "before_relaxation": {"source": "a calculated one from the Materials Project", "space_group": "P-6", "cell": {"a": 8.96, "c": 3.661}, "sites": [["Ho", "1a", 0, 0, 0], ["Ho", "1d", "1/3", "2/3", 0.5], ["Ni", "3j", 0.1002, 0.3949, 0], ["Ni", "3j", 0.3923, 0.211, 0], ["Ni", "3k", 0.0475, 0.7637, 0.5], ["Ni", "3k", 0.5456, 0.119, 0.5], ["P", "1e", "2/3", "1/3", 0], ["P", "3j", 0.0743, 0.6291, 0], ["P", "3k", 0.262, 0.0384, 0.5]]}}, "measured": ["The measured magnetic order of its Ho atoms is antiferromagnetic, in a collinear pattern, by neutron diffraction, on a powder, at low temperature (Reehuis et al., Journal of Magnetism and Magnetic Materials, 1998). The calculation holds the 4f electrons of Ho in the core, and so leaves out their moments.", "The measured Néel temperature of its Ho atoms is 10 ± 0.5 K, by magnetometry and neutron diffraction, on a powder (Reehuis et al., Journal of Magnetism and Magnetic Materials, 1998). The calculation holds the 4f electrons of Ho in the core, and so leaves out their moments.", "A real order can be non-collinear, or repeat over a longer distance than any of the few arrangements that are calculated."], "notes_on_the_results": {"notes": ["Through its 6 P, each Ho shares faces with 2 Ho, edges with 12 Ni, and corners with 18 Ni. Through their 4 P, Ni1 and Ni3 each share edges with 3 Ho and 5 Ni, and corners with 2 Ho and 14 Ni (Ni–P–Ni 105 to 146°). Through its 4 P, Ni2 shares edges with 1 Ho and 7 Ni, and corners with 4 Ho and 12 Ni (Ni–P–Ni 105 to 146°). Through its 5 P, Ni4 shares edges with 1 Ho and 11 Ni, and corners with 4 Ho and 12 Ni (Ni–P–Ni 109 to 141°).", "The formation energy is relative to hcp Ho (taken without spin, though weak 5d moments would lower that metal by about 20 meV per atom in r²SCAN with 4f frozen), ferromagnetic fcc Ni and black P (measured enthalpies usually start from red P or else from white P, which lies higher).", "The Ni₂P in the mixture lies 33 meV per atom below a measured form, which is in space group P-62m (COD 1537576).", "The relaxed crystal is itself among the listed phases, one from the Materials Project, and the Materials Project or the COD lists a sample in its space group.", "No lower state came from starting with parallel spins."]}, "run_times": {"relaxation_and_ground_state": ["The learned potential PET-OMat, first guess at the structure, which DFT may not use (21 atoms): 10 s on 4 vCPUs (AMD EPYC).", "Our DFT code, r²SCAN single point, 2 runs (21 atoms): 37 s (160 k-points, light settings) and 44 s (63 k-points, spin-polarised) on 4 vCPUs.", "Our DFT code, r²SCAN single point, 3 runs (21 atoms): from 17 s (160 k-points, spin-polarised, light settings) to 23 s (504 k-points) on 16 vCPUs (AMD EPYC), summing to 60 s.", "Our DFT code, r²SCAN relaxation (21 atoms, 250 k-points, 5 steps): 21 s on 16 vCPUs (AMD EPYC).", "Our DFT code, r²SCAN single point with band energies (21 atoms, 275 k-points, bands at 132 k-points): 35 s on 16 vCPUs (AMD EPYC).", "Together these used 37 vCPU-minutes."]}}